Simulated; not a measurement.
{"formula": "Nd4PmTm3Se8", "space_group": "R-3m", "property": "vacancy", "of": {"defect": "Nd vacancy", "site": ["Nd", "9e", 0.5, 0, 0], "charge": 0}, "method": {"name": "r²SCAN+rVV10 supercell, relaxed in a fixed cell", "program": "our DFT code", "known_error": "In 25 pure metals the vacancy's energy was 0.3 eV from the measured one on average and up to 1.1 eV off; no alloy or metallic compound was checked, and of magnetic compounds only two oxides, whose O vacancies were 0.3 and 0.9 eV too high."}, "notes": ["It is in a supercell of 64 atoms that repeats every 11.6 Å.", "Its cell was run without spin, so no moment was looked for.", "In the compound the chemical potential of Nd is at most its element's, and wherever it is lower, the vacancy costs less by as much.", "An element's sites are numbered in the order in which the structure lists them.", "The remaining notes are on the crystal's structure and ground state.", "Nd, Pm and Tm are calculated as trivalent, with their 4f electrons held in the core, so those moments and levels are left out. Their PAW files are pslibrary's, regenerated with an added f projector that was set by agreement with VASP.", "Tm is really divalent in salts such as its diiodide, but is held trivalent here. This crystal's salt-forming anions can't take three electrons from each Tm, so it may really hold Tm²⁺, with another gap, volume and energy, or lie above a mixture that does."], "values": {"formation_energy_with_its_atom_put_in_its_element_eV": 1.11, "the_same_with_no_atom_moved_eV": 1.17, "element_as": "double hcp Nd (space group P6_3/mmc)", "change_of_net_moment_without_4f_moments_muB": null}, "structure": {"cell": {"a": 8.164, "c": 20.502}, "sites": [["Nd", "3a", 0, 0, 0], ["Nd", "9e", 0.5, 0, 0], ["Pm", "3b", 0, 0, 0.5], ["Tm", "9d", 0.5, 0, 0.5], ["Se", "6c", 0, 0, 0.2429], ["Se", "18h", 0.1625, 0.8375, 0.0886]], "relaxed_in": "r²SCAN+rVV10", "starting_structure": "a calculated one from the Alexandria database"}, "ground_state": {"method": "r²SCAN+rVV10", "program": "our DFT code", "energy_above_hull_meV_per_atom": 7, "magnetic_order_without_4f_moments": "none"}, "notes_on_the_results": {"notes": ["Of the sites that DFT relaxed, the cheapest is Nd2. The energy with no atom moved is rough, since it adds the gain by relaxing as found on the relaxation's coarser k-points.", "Relaxing moves the nearest atoms: 6 Se by 0.05 Å inwards.", "The final run's finer k-points lowered the vacancy's energy by 0.09 eV, which is included. A learned potential (PET-OMat) gave DFT its first guesses, and found no other low minimum by pushing the atoms around this vacancy. Also relaxed: Nd1, 0.06 eV higher (its largest move is Se's 0.10 Å).", "The 4f electrons of Nd, Pm and Tm are held in the core, so their moments are left out, and their number can't change beside a vacancy."]}, "run_times": {"this_property": ["The learned potential PET-OMat, relaxations of a supercell with a vacancy (63 atoms, 2 defect positions): 46 s on 16 vCPUs (AMD EPYC).", "Our DFT code, r²SCAN+rVV10 relaxation in a fixed cell, 3 runs (3×3×3 k-mesh): from 42 s (63 atoms, 5 steps) to 58 s (63 atoms, 4 steps) on 16 vCPUs (AMD EPYC), summing to 2.4 min.", "Our DFT code, r²SCAN+rVV10 single point, 5 runs: from 15 s (16 atoms, 432 k-points) to 2.7 min (63 atoms, 108 k-points) on 16 vCPUs (AMD EPYC), summing to 4.8 min.", "Our DFT code, r²SCAN+rVV10 single point (16 atoms, 108 k-points): 26 s on 4 vCPUs (Intel Xeon).", "Together these used 2.2 vCPU-hours.", "Its runs, timed or not, include those on the perfect crystal, but not any shared ones behind its element's energy."]}}